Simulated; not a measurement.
{"material": "amorphous Si₅₃Mg₄₇ oxynitride with 48% N", "family": "silicate glasses and oxynitrides", "design": {"base": "Si", "second": "Mg", "second_percent": 47, "third": null, "third_percent": 0, "fourth": null, "fourth_percent": 0, "nitrogen": 48}, "nominal_atomic_percent": {"Mg": 21.04, "N": 26.51, "O": 28.72, "Si": 23.73}, "method": "One cell of this glass, which learned potentials quenched from the melt and DFT then relaxed. One cell's values scatter about the glass's. Springs kept the hot anions from pairing. So fast a quench leaves more disorder than a real glass has, and the composition may really crystallise or unmix. VASP then calculated the cells in r²SCAN+rVV10 at one k-point, without spin. A cell counts as relaxed if no force is over 0.15 eV/Å. A learned potential proposes how the ions follow a strain or a field, and directions in which it slides are pinned. That can leave one cell's modulus a fifth too high. The moduli are Voigt's averages, an upper bound. Neighbours are counted within 1.32 times the cation's usual distance to its three nearest anions, and their means are over the cations. The mean bond length averages each kind of bond's median. The formation energy is from the elements' crystals and molecules, whose runs had their own cutoff and k-meshes, with no correction. The electrons' responses are plain r²SCAN's. The spectrum is of independent electrons on a finer mesh, with the empty bands raised by HSE06's shift. Tauc's line is fitted where α is 30,000 to 200,000 per cm, and no gap is given where it ends well below the cells' lowest transitions. The index is at 633 nm, from ε∞ in a finite field, with that spectrum's dispersion.", "check_against_measurements": {"summary": "Against measurements on dense films and bulk glasses of oxides and oxynitrides, this method's mean error, and its root-mean-square error in a change, were: density 1% low and 5% (45 cases); Young's modulus 18% low and 21% (29 cases); index 1% high and 3% (34 cases); dielectric constant κ 3% low and 37% (76 cases); Tauc gap 13% low and 23% (31 cases, and 1 with no value). Over amorphous materials of all sorts, they were 1% high and 2% for 50 bond lengths, and 1% high and 13% for 53 coordination numbers. No formation energy or thermal conductivity was compared.", "properties": {"density": {"bar": "met", "least_change_taken_as_resolved": "12%"}, "Young's modulus": {"bar": "missed, with an error in a change of 21% (23% among films), against a bar of 11% and 64% for predicting no change", "least_change_taken_as_resolved": "26%"}, "refractive index": {"bar": "missed, with an error in a change of 4.1% among films, against a bar of 3.5% and 19% for predicting no change", "least_change_taken_as_resolved": "7%"}, "dielectric constant κ": {"bar": "missed, with an error in a change of 37% (45% among films), against a bar of 15% and 90% for predicting no change", "least_change_taken_as_resolved": "45%"}, "Tauc gap": {"bar": "missed, with an error in a change of 23%, against a bar of 9% and 39% for predicting no change", "least_change_taken_as_resolved": "26%"}, "mean bond length": {"bar": "missed, with an error in a change of 2.7% among films, against a bar of 2% and 22% for predicting no change", "least_change_taken_as_resolved": "4%"}, "mean coordination number": {"bar": "missed, with an error in a change of 13% (15% among films), against a bar of 10% and 69% for predicting no change", "least_change_taken_as_resolved": "17%"}}}, "atoms_in_the_cell": {"Mg": 21, "N": 26, "O": 28, "Si": 23}, "density_g_per_cm3": 2.951, "youngs_modulus_gpa": 171.599, "mean_coordination": 4.386, "mean_bond_length_angstrom": 1.898, "formation_energy_ev_per_atom": -2.051, "bulk_modulus_gpa": 111.648, "shear_modulus_gpa": 68.979, "failures": [], "structure_from_the_learned_potential": {"cubic_cell_side_angstrom": 10.361, "positions_angstrom": {"Mg": [[1.871, 0.215, 8.676], [5.778, 3.812, 7.397], [9.189, 5.605, 4.217], [7.106, 9.48, 1.042], [1.683, 4.924, 4.625], [7.047, 5.235, 10.149], [9.523, 3.154, 10.196], [1.698, 3.483, 8.629], [3.601, 0.804, 6.385], [4.787, 9.612, 3.968], [4.99, 7.515, 0.896], [1.289, 8.617, 4.949], [4.781, 9.294, 9.008], [9.406, 7.996, 2.825], [5.475, 4.719, 2.127], [3.787, 2.473, 4.022], [7.224, 0.871, 8.032], [8.909, 3.254, 5.518], [9.729, 0.308, 2.691], [9.278, 0.488, 9.995], [10.186, 5.98, 0.03]], "N": [[8.576, 9.348, 8.673], [3.774, 6.766, 6.122], [3.738, 0.404, 2.707], [3.293, 1.177, 10.356], [6.956, 3.459, 1.402], [5.296, 3.053, 9.549], [1.093, 0.233, 3.872], [7.556, 10.262, 6.14], [5.19, 5.662, 0.336], [0.433, 3.334, 4.106], [2.722, 4.293, 10.282], [1.356, 10.249, 1.26], [1.496, 4.961, 6.83], [0.086, 9.322, 6.554], [4.119, 4.78, 8.041], [5.947, 0.781, 0.849], [9.243, 2.106, 2.043], [7.477, 7.429, 7.288], [5.304, 6.165, 3.54], [0.663, 7.395, 1.215], [9.069, 5.214, 6.325], [1.61, 2.69, 1.784], [3.769, 4.392, 5.272], [9.149, 9.41, 1.181], [0.547, 6.79, 4.003], [0.596, 1.714, 9.607]], "O": [[6.051, 8.457, 2.358], [2.275, 5.446, 2.467], [7.066, 2.435, 6.416], [5.335, 8.87, 7.049], [7.231, 1.605, 3.782], [8.108, 3.979, 3.839], [7.981, 6.837, 3.299], [3.071, 9.094, 7.903], [3.005, 1.919, 7.94], [3.327, 9.33, 5.386], [7.217, 4.848, 8.253], [6.349, 8.383, 9.796], [0.659, 9.126, 9.354], [9.818, 1.394, 5.557], [2.378, 1.921, 5.368], [4.01, 3.525, 2.386], [5.219, 0.741, 8.298], [7.862, 1.919, 9.638], [5.132, 1.017, 5.147], [8.333, 6.731, 9.926], [6.277, 5.378, 5.935], [10.204, 4.589, 8.883], [10.33, 7.03, 8.069], [10.018, 4.506, 1.405], [2.435, 8.344, 2.983], [4.095, 9.144, 0.488], [6.294, 8.316, 4.819], [9.078, 9.467, 4.152]], "Si": [[6.476, 7.335, 3.467], [0.106, 3.24, 2.396], [4.213, 1.818, 9.063], [6.479, 2.274, 0.261], [10.047, 8.663, 8.038], [4.83, 5.711, 5.076], [1.509, 6.933, 2.61], [3.789, 8.371, 6.62], [6.721, 1.28, 5.299], [4.275, 4.656, 9.703], [7.847, 2.822, 2.728], [2.211, 10.027, 2.735], [2.695, 4.033, 1.567], [0.012, 5.467, 7.455], [1.655, 1.484, 0.562], [3.176, 5.192, 6.764], [0.943, 1.739, 4.674], [9.291, 10.13, 5.614], [7.553, 5.737, 6.947], [4.331, 0.297, 1.106], [7.7, 7.926, 9.003], [6.792, 8.674, 6.334], [0.368, 8.957, 0.666]]}}, "structure_relaxed_by_dft": {"cubic_cell_side_angstrom": 10.347, "positions_angstrom": {"Mg": [[1.811, 0.226, 8.581], [5.772, 3.797, 7.394], [9.181, 5.588, 4.214], [7.1, 9.468, 1.045], [1.689, 4.912, 4.616], [7.046, 5.228, 10.136], [9.504, 3.149, 10.177], [1.688, 3.496, 8.623], [3.624, 0.824, 6.382], [4.788, 9.6, 3.955], [4.978, 7.512, 0.909], [1.303, 8.607, 4.942], [4.755, 9.281, 9.001], [9.394, 7.971, 2.817], [5.47, 4.714, 2.127], [3.796, 2.445, 4.002], [7.206, 0.876, 8.016], [8.886, 3.246, 5.508], [9.697, 0.306, 2.699], [9.261, 0.488, 9.99], [10.176, 5.969, 0.034]], "N": [[8.558, 9.341, 8.658], [3.755, 6.756, 6.098], [3.734, 0.417, 2.712], [3.291, 1.181, 10.337], [6.946, 3.457, 1.386], [5.284, 3.054, 9.521], [1.078, 0.234, 3.876], [7.553, 10.241, 6.131], [5.185, 5.662, 0.341], [0.426, 3.332, 4.097], [2.718, 4.296, 10.268], [1.358, 10.237, 1.26], [1.49, 4.938, 6.824], [0.123, 9.338, 6.569], [4.12, 4.79, 8.028], [5.936, 0.778, 0.834], [9.232, 2.107, 2.023], [7.475, 7.408, 7.29], [5.282, 6.171, 3.526], [0.687, 7.381, 1.212], [9.055, 5.201, 6.314], [1.609, 2.677, 1.778], [3.76, 4.381, 5.257], [9.143, 9.387, 1.189], [0.546, 6.776, 4.005], [0.589, 1.715, 9.58]], "O": [[6.044, 8.464, 2.37], [2.275, 5.428, 2.48], [7.073, 2.431, 6.405], [5.33, 8.844, 7.057], [7.248, 1.59, 3.771], [8.085, 3.97, 3.829], [7.966, 6.819, 3.299], [3.05, 9.066, 7.9], [2.982, 1.937, 7.925], [3.342, 9.336, 5.387], [7.203, 4.829, 8.245], [6.332, 8.373, 9.793], [0.655, 9.112, 9.347], [9.806, 1.401, 5.56], [2.388, 1.914, 5.352], [4.012, 3.513, 2.379], [5.192, 0.747, 8.258], [7.844, 1.916, 9.617], [5.143, 1.016, 5.129], [8.327, 6.723, 9.93], [6.266, 5.363, 5.922], [10.185, 4.584, 8.875], [10.323, 7.019, 8.054], [10.008, 4.507, 1.399], [2.421, 8.342, 3.003], [4.081, 9.135, 0.498], [6.277, 8.302, 4.827], [9.071, 9.436, 4.166]], "Si": [[6.466, 7.329, 3.473], [0.109, 3.238, 2.385], [4.192, 1.823, 9.044], [6.461, 2.274, 0.248], [10.034, 8.651, 8.033], [4.817, 5.702, 5.059], [1.513, 6.922, 2.618], [3.781, 8.355, 6.613], [6.731, 1.271, 5.287], [4.271, 4.66, 9.689], [7.839, 2.819, 2.708], [2.205, 10.027, 2.739], [2.691, 4.023, 1.566], [0.009, 5.455, 7.439], [1.654, 1.474, 0.546], [3.171, 5.177, 6.752], [0.947, 1.744, 4.664], [9.296, 10.118, 5.621], [7.54, 5.719, 6.937], [4.32, 0.303, 1.109], [7.686, 7.913, 9.002], [6.791, 8.652, 6.342], [0.379, 8.942, 0.671]]}}, "run_times": ["melt and quench on the learned potential PET-MAD-S 1.6 (with VASP's single points, to correct its pressure), 6 runs (98 to 99 atoms): 3,791 to 6,927 s each on 4 vCPUs (AMD EPYC, Intel Xeon).", "r²SCAN+rVV10 relaxation in VASP, 6 runs (98 to 99 atoms): 298 to 521 s each on 16 vCPUs (AMD EPYC, Intel Xeon).", "r²SCAN response to a field in VASP, 4 runs (98 to 99 atoms): 690 to 934 s each on 16 vCPUs (AMD EPYC).", "r²SCAN+rVV10 force constants in VASP, 4 runs (98 to 99 atoms): 445 to 765 s each on 16 vCPUs (AMD EPYC, Intel Xeon).", "r²SCAN+rVV10 elastic constants in VASP, 6 runs (98 to 99 atoms): 471 to 917 s each on 16 vCPUs (AMD EPYC, Intel Xeon).", "HSE06 levels in VASP, 4 runs (98 to 99 atoms): 126 to 154 s each on 16 vCPUs (AMD EPYC).", "r²SCAN optical spectrum in VASP, 4 runs (98 to 99 atoms): 248 to 453 s each on 16 vCPUs (AMD EPYC, Intel Xeon)."]}